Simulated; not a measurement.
{"series": "Guests making the same hops into vacancies of amorphous NbN, in which only the guest changes", "guest": "Ir", "host": "amorphous NbN", "what": "One Ir atom on a site of Nb, hopping into a vacancy of that site's element beside it. A real glass needn't diffuse by vacancies, which can close up, above all when it's warm.", "method": "Plane-wave PAW DFT in our DFT code, in neutral cells at the host's own lattice, with a Gaussian smearing of 0.1 eV and no vibrational terms. r²SCAN relaxed the atoms to about 0.025 eV/Å, and ran climbing-image elastic bands to 0.06, at the one k-point (¼, ¼, ¼) and without the program's default test that a top has only one unstable direction. Its energies are single points with a search for lower electronic states, on a shifted 2×2×2 mesh, with a smooth cutoff centred on 570 eV, and are extrapolated to no smearing. PBEsol and RPBE have the same structures, scaled to the host's volume in that functional, with no relaxation or search of their own, so a very low barrier can come out negative. They start from r²SCAN's state, or for a foreign guest from V to Ni afresh, with a moment on it.", "search": "The learned potential PET-MAD-S 1.6 tried 24 random vacancies, each with up to three of its nearest like atoms. 23 stayed open at both ends of a hop with a barrier, and each took its easiest such hop. r²SCAN ran 12 of them for the host's own atom, and these are among those that it confirmed. So they aren't a fair sample of all its sites, and probably favour that atom over a guest. A guest starts from that atom's band. The potential also relaxed three bowed paths for it, and r²SCAN ran the lowest that went another way, if that was about as low. Other neighbours' hops, and the vacancy's way back round the guest, weren't tried.", "definitions": "The substitution energy is that of exchanging a host atom for the guest, with both elements as reservoirs. It and the binding count from any lower state to which the host relaxed once its atom was put back (host_settled_by_eV). A vacancy's formation energy is against its own element too. The binding is positive where the guest makes the vacancy cheaper to form. The barrier is the path's top over its start. The activation over the host's own atom is the guest's barrier, less that atom's on the same hop and less the binding. An element's reference is its crystal, relaxed in each functional: face-centred cubic Ir; body-centred cubic Nb. A rate is (kT/h) exp(−barrier/kT), with that prefactor assumed, for a guest that is already at the start. It ignores the hop back, and so is no rate of diffusion. Neighbours lie within 0.45 Å of the sum of the two covalent radii. Charges and volumes are Bader's, and are null where the program warned of unstable basins at or beside the guest, and for Be, whose charges proved erratic. Moments are Hirshfeld's, and in a host that is otherwise no magnet a small one on the cell alone may be an artefact. atoms_near lists those within 3.6 Å of the guest, by their x, y and z from it in Å. band is at the one k-point, and gives each image's distance of the guest from its start in Å, and its energy in eV. Of the other bands, an unfinished one was usually stopped as too high, so its top is no saddle, and one to no well ends under 0.05 eV below its top. band's_warnings are the program's own codes. estimated_change_at_a_relaxed_volume_eV comes from the pressures and the bulk modulus, and isn't included in any value.", "lab_check": "This sort of host hasn't been checked. In metallic glasses, changes between guests in the main method's mean activation over the host's own atom missed those in measured activation energies of diffusion by 105% of their size.", "known_errors": "Sites differ, and one guest's barriers in one host scatter by a median 60% of their mean. A missed path leaves a barrier too high. Twice as many bowed paths from another seed moved 48 barriers by a mean of 0.000 eV (0.0% of their mean size). Going from the one k-point to the mesh moved 1309 barriers of voids and vacancies by a mean of 0.05 eV (5% of their mean size), and a 3×3×3 mesh then moved 16 voids' barriers by a mean of 0.02 eV (1% of their mean size). VASP's r²SCAN, on the same structures, differed from 23 barriers by a mean of 0.005 eV (0.5% of their mean size). The test of a top's order left 13 voids' barriers unchanged, 12 of them in metallic glasses. Three more, in trial cells of nitrides, gave no comparison, as the repeat found a lower start. No larger cell was tried.", "the_host": {"cells": "3 periodic cells with no surface, chosen from four or five for a low energy and no strong Bragg peak, though so small a cell can be partly ordered or demixed. Learned potentials quenched them from the melt (NEP89, under 1 GPa, at about 100 K/ps; PET-MAD-S 1.6 at about 200 K/ps), with springs to keep hot anions from pairing. The learned PET-MAD-S 1.6 annealed each briefly and kept whichever of 500 or more local disturbances, swaps of unlike atoms among them, lowered it, and r²SCAN relaxed it to about zero stress. Such a glass can still settle further, and a deposited film can be more porous, less pure or crystalline.", "atoms_in_a_cell": {"N": 56, "Nb": 56}, "in_r²SCAN_without_spin": {"density_g_cm3": 7.47, "one_cell's_rough_bulk_modulus_GPa": 240, "states_at_the_Fermi_level_per_eV_and_atom": 0.36, "mean_Bader_charges_e": {"N": -1.64, "Nb": 1.64}}}, "over_the_hops": {"on_Nb_sites": {"substitution_energy_eV": {"count": 4, "mean": {"r²SCAN": 2.55, "PBEsol": 2.86, "RPBE": 2.46}, "r²SCAN's_range": [1.84, 3.65], "r²SCAN's_standard_error": 0.39, "methods'_agreement_beyond_0.05_eV": {"on_each_member's_sign": {"agree": 4, "disagree": 0}, "on_each_pair's_order": {"agree": 6, "disagree": 0}}}, "binding_to_the_vacancy_eV": {"count": 3, "mean": {"r²SCAN": -0.33, "PBEsol": -0.26, "RPBE": -0.29}, "r²SCAN's_range": [-0.47, -0.25], "r²SCAN's_standard_error": 0.07, "methods'_agreement_beyond_0.05_eV": {"on_each_member's_sign": {"agree": 3, "disagree": 0}, "on_each_pair's_order": {"agree": 1, "disagree": 1, "too_close_to_tell": 1}}}, "barrier_eV": {"count": 4, "mean": {"r²SCAN": 1.25, "PBEsol": 1.09, "RPBE": 1.15}, "r²SCAN's_range": [0.69, 2.14], "r²SCAN's_standard_error": 0.33, "methods'_agreement_beyond_0.05_eV": {"on_each_member's_sign": {"agree": 4, "disagree": 0}, "on_each_pair's_order": {"agree": 6, "disagree": 0}}}, "activation_over_the_host's_own_atom_eV": {"count": 3, "mean": {"r²SCAN": 0.54, "PBEsol": 0.23, "RPBE": 0.39}, "r²SCAN's_range": [-0.04, 1.07], "r²SCAN's_standard_error": 0.32, "methods'_agreement_beyond_0.05_eV": {"on_each_member's_sign": {"agree": 2, "disagree": 0, "too_close_to_tell": 1}, "on_each_pair's_order": {"agree": 3, "disagree": 0}}}}}, "hops": [{"hop": 1, "cell": 1, "between_sites_of": "Nb", "no_binding": "The guest's places with and without the vacancy are 1.5 Å apart, so the difference between two sites might count as binding.", "doubts": ["At the start, the guest lies over 1 Å from its place in the hop of the host's own atom."], "barrier_eV": {"r²SCAN": 0.69, "PBEsol": 0.4, "RPBE": 0.6}, "end_over_start_eV": {"r²SCAN": 0.34, "PBEsol": 0.17, "RPBE": 0.22}, "substitution_energy_eV": {"r²SCAN": 3.65, "PBEsol": 3.91, "RPBE": 3.59}, "barrier_of_the_host's_own_atom_eV": {"r²SCAN": 2.0, "PBEsol": 2.09, "RPBE": 2.08}, "vacancy's_formation_energy_with_no_guest_eV": {"r²SCAN": 2.14, "PBEsol": 2.45, "RPBE": 1.7}, "log10_of_the_hop's_rate_per_s": {"100 °C": {"r²SCAN": 3.5, "PBEsol": 7.5, "RPBE": 4.8, "spread": 4.0}, "400 °C": {"r²SCAN": 8.0, "PBEsol": 10.2, "RPBE": 8.6, "spread": 2.2}}, "in_r²SCAN": {"with_no_vacancy": {"distance_from_the_site_Å": 0.6, "neighbours": {"N": {"count": 4, "shortest_Å": 2.03, "mean_Å": 2.11}, "Nb": {"count": 10, "shortest_Å": 2.73, "mean_Å": 3.08}}, "charge_e": 0.22, "volume_Å³": 15.6, "moment_μB": 0.0}, "at_the_start": {"neighbours": {"N": {"count": 2, "shortest_Å": 1.94, "mean_Å": 2.0}, "Nb": {"count": 5, "shortest_Å": 2.46, "mean_Å": 2.91}}, "charge_e": -0.01, "volume_Å³": 20.1, "moment_μB": 0.0, "atoms_near": "N 0.04 1.44 1.30; N -0.48 -1.70 -1.07; Nb 1.58 -1.88 -0.18; Nb -1.26 -2.23 0.78; Nb 0.04 -0.42 -2.68; N -2.11 -0.51 1.65; N 3.08 -0.52 -0.36; N -2.02 0.18 -2.45; N 1.61 0.89 -2.62; N 0.52 -2.85 1.43; N -1.56 2.68 -1.03; Nb -1.66 1.37 2.54; Nb -0.11 3.34 0.37; N 1.42 2.99 -0.99; N 1.52 0.00 3.20; Nb 3.06 -0.31 1.79; Nb -0.12 2.42 -2.66"}, "at_the_top": {"neighbours": {"N": {"count": 3, "shortest_Å": 2.01, "mean_Å": 2.13}, "Nb": {"count": 5, "shortest_Å": 2.53, "mean_Å": 2.94}}, "charge_e": 0.24, "volume_Å³": 18.9, "moment_μB": 0.0, "atoms_near": "N -0.31 1.07 1.67; N -0.77 -1.83 -0.61; N 1.19 0.55 -1.90; Nb 1.28 -2.17 0.23; Nb -0.34 -0.71 -2.59; N 2.80 -0.85 0.07; N 1.14 2.76 -0.52; N -1.87 2.35 -0.59; Nb -0.38 2.16 -2.16; N -2.30 -0.79 2.03; Nb -0.43 3.04 0.84; Nb -1.54 -2.53 1.22; N -2.35 -0.17 -2.22; N 2.82 1.36 1.67"}, "moving_most_across_the_top": "the guest", "at_the_end": {"neighbours": {"N": {"count": 4, "shortest_Å": 2.02, "mean_Å": 2.05}, "Nb": {"count": 9, "shortest_Å": 2.62, "mean_Å": 3.11}}, "charge_e": 0.4, "volume_Å³": 16.5, "moment_μB": 0.0}, "jump_Å": 2.6, "neighbours_left_behind": 4, "other_atoms_that_moved_over_1_Å": [], "band": [[0.0, 0.0], [0.1, 0.1], [0.6, 0.77], [1.0, 0.66], [1.4, 0.5], [1.5, 0.33], [1.4, 0.13], [1.8, 0.49], [2.5, 0.39], [2.6, 0.21], [2.6, 0.32]], "band's_warnings": ["neb_end_point"], "other_bands'_tops_eV": ["0.77"], "moved_with_spin": false, "rise_in_the_cell's_pressure_from_start_to_top_GPa": -0.81, "estimated_change_at_a_relaxed_volume_eV": {"barrier": -0.02}}}, {"hop": 2, "cell": 1, "between_sites_of": "Nb", "barrier_eV": {"r²SCAN": 1.36, "PBEsol": 1.31, "RPBE": 1.29}, "end_over_start_eV": {"r²SCAN": 1.13, "PBEsol": 1.22, "RPBE": 1.14}, "substitution_energy_eV": {"r²SCAN": 2.45, "PBEsol": 2.77, "RPBE": 2.35}, "binding_to_the_vacancy_eV": {"r²SCAN": -0.47, "PBEsol": -0.33, "RPBE": -0.4}, "activation_over_the_host's_own_atom_eV": {"r²SCAN": 1.07, "PBEsol": 0.74, "RPBE": 0.79}, "barrier_of_the_host's_own_atom_eV": {"r²SCAN": 0.76, "PBEsol": 0.9, "RPBE": 0.9}, "vacancy's_formation_energy_with_no_guest_eV": {"r²SCAN": 1.62, "PBEsol": 2.1, "RPBE": 1.29}, "log10_of_the_hop's_rate_per_s": {"100 °C": {"r²SCAN": -5.5, "PBEsol": -4.8, "RPBE": -4.6, "spread": 0.9}, "400 °C": {"r²SCAN": 3.0, "PBEsol": 3.3, "RPBE": 3.5, "spread": 0.5}}, "in_r²SCAN": {"with_no_vacancy": {"distance_from_the_site_Å": 0.8, "neighbours": {"N": {"count": 2, "shortest_Å": 1.96, "mean_Å": 2.04}, "Nb": {"count": 8, "shortest_Å": 2.47, "mean_Å": 2.95}}, "charge_e": -0.44, "volume_Å³": 19.9, "moment_μB": 0.0}, "at_the_start": {"neighbours": {"N": {"count": 3, "shortest_Å": 1.97, "mean_Å": 2.03}, "Nb": {"count": 8, "shortest_Å": 2.74, "mean_Å": 3.04}}, "charge_e": 0.13, "volume_Å³": 17.9, "moment_μB": 0.0, "atoms_near": "N -1.54 -0.58 1.10; N 1.09 1.66 -0.53; N -0.83 -0.42 -1.84; Nb -0.85 0.99 2.41; N 2.76 -0.02 0.77; Nb 0.79 1.22 -2.50; N -1.19 2.52 0.88; Nb 1.54 -0.98 2.32; Nb 1.84 1.82 1.43; N 2.08 -0.62 -2.03; Nb -2.30 -1.77 -0.68; Nb 2.45 -1.87 -0.29; Nb 0.42 -2.11 -2.44; N 1.19 -2.77 1.35; Nb -1.07 -2.04 2.54"}, "at_the_top": {"neighbours": {"N": {"count": 4, "shortest_Å": 2.01, "mean_Å": 2.12}, "Nb": {"count": 7, "shortest_Å": 2.7, "mean_Å": 2.96}}, "charge_e": 0.46, "volume_Å³": 15.7, "moment_μB": 0.0, "atoms_near": "N 0.43 -1.54 1.22; N 0.56 1.64 1.05; N -1.79 -1.14 -0.38; N 0.98 -1.28 -1.62; N -1.77 1.91 -0.54; Nb -1.57 1.63 1.47; Nb -1.70 -1.25 1.71; Nb 0.90 -0.06 2.57; Nb -0.41 -2.74 -0.47; N 0.98 1.70 -2.31; Nb 1.59 2.56 -0.54; N 3.07 1.04 -0.51; Nb 2.41 0.12 -2.30; Nb -3.05 0.17 -1.37; N -1.68 -0.05 -2.91; N -1.03 0.28 3.25"}, "moving_most_across_the_top": "the guest", "at_the_end": {"neighbours": {"N": {"count": 4, "shortest_Å": 2.04, "mean_Å": 2.08}, "Nb": {"count": 7, "shortest_Å": 2.55, "mean_Å": 2.94}}, "charge_e": 0.57, "volume_Å³": 14.8, "moment_μB": 0.0}, "jump_Å": 2.4, "neighbours_left_behind": 8, "other_atoms_that_moved_over_1_Å": [], "band": [[0.0, 0.0], [0.1, 0.09], [0.5, 0.41], [0.9, 0.26], [0.9, 0.27], [0.9, 0.32], [1.3, 0.77], [1.6, 1.1], [2.0], [2.4, 1.3]], "moved_with_spin": false, "rise_in_the_cell's_pressure_from_start_to_top_GPa": 0.5, "estimated_change_at_a_relaxed_volume_eV": {"barrier": 0.01}}}, {"hop": 3, "cell": 2, "between_sites_of": "Nb", "doubts": ["Some of these results are doubtful; see the notes after them."], "barrier_eV": {"r²SCAN": 2.14, "PBEsol": 1.85, "RPBE": 2.0}, "end_over_start_eV": {"r²SCAN": 2.09, "PBEsol": 1.85, "RPBE": 2.03}, "substitution_energy_eV": {"r²SCAN": 2.26, "PBEsol": 2.5, "RPBE": 2.06}, "binding_to_the_vacancy_eV": {"r²SCAN": -0.25, "PBEsol": -0.36, "RPBE": -0.2}, "activation_over_the_host's_own_atom_eV": {"r²SCAN": -0.04, "PBEsol": -0.37, "RPBE": -0.07}, "barrier_of_the_host's_own_atom_eV": {"r²SCAN": 2.43, "PBEsol": 2.58, "RPBE": 2.27}, "vacancy's_formation_energy_with_no_guest_eV": {"r²SCAN": 0.37, "PBEsol": 0.47, "RPBE": -0.11}, "log10_of_the_hop's_rate_per_s": {"100 °C": {"r²SCAN": -16.0, "PBEsol": -12.0, "RPBE": -14.1, "spread": 4.0}, "400 °C": {"r²SCAN": -2.9, "PBEsol": -0.7, "RPBE": -1.8, "spread": 2.2}}, "in_r²SCAN": {"with_no_vacancy": {"distance_from_the_site_Å": 0.9, "neighbours": {"N": {"count": 3, "shortest_Å": 2.05, "mean_Å": 2.1}, "Nb": {"count": 6, "shortest_Å": 2.64, "mean_Å": 2.87}}, "charge_e": -0.03, "volume_Å³": 18.1, "moment_μB": 0.0}, "at_the_start": {"neighbours": {"N": {"count": 3, "shortest_Å": 2.05, "mean_Å": 2.19}, "Nb": {"count": 5, "shortest_Å": 2.53, "mean_Å": 2.79}}, "charge_e": -0.04, "volume_Å³": 19.7, "moment_μB": 0.0, "atoms_near": "N 1.65 1.22 -0.04; N -1.79 -1.01 -0.10; N 0.88 -2.19 0.63; Nb 0.86 1.12 -2.10; Nb -1.87 0.17 -1.91; Nb -0.56 -2.53 -0.76; Nb -2.58 0.75 0.83; N -1.32 1.16 2.24; N 1.60 0.17 2.79; N -2.37 1.95 -0.97; Nb 3.22 -0.14 -0.40; N -0.27 -0.54 -3.23; N 2.42 -0.38 -2.40; N -1.00 -1.86 2.82; Nb 2.55 1.75 1.76"}, "at_the_top": {"neighbours": {"N": {"count": 4, "shortest_Å": 2.09, "mean_Å": 2.21}, "Nb": {"count": 7, "shortest_Å": 2.64, "mean_Å": 3.02}}, "charge_e": 0.27, "volume_Å³": 18.8, "moment_μB": 0.0, "atoms_near": "N 1.98 -0.64 -0.10; N -1.91 0.10 -0.94; N 0.95 1.31 -1.60; N -0.90 -0.66 2.06; Nb 1.27 -0.72 -2.20; Nb -2.36 -1.12 0.77; Nb -1.47 -1.69 -1.92; Nb -2.50 1.71 0.13; Nb -0.97 1.22 -2.61; N -1.46 -2.85 -0.16; N -1.35 2.43 1.65; Nb 2.86 -0.11 1.67; N 1.67 1.37 2.61; Nb 3.09 1.00 -1.18; N -1.60 2.91 -1.34"}, "moving_most_across_the_top": "N, 2.3 Å from the guest", "at_the_end": {"neighbours": {"N": {"count": 4, "shortest_Å": 2.09, "mean_Å": 2.15}, "Nb": {"count": 7, "shortest_Å": 2.64, "mean_Å": 3.04}}, "charge_e": 0.43, "volume_Å³": 18.0, "moment_μB": 0.0}, "jump_Å": 1.91, "neighbours_left_behind": 4, "other_atoms_that_moved_over_1_Å": [], "band": [[0.0, 0.0], [0.2, 0.26], [0.6, 1.3], [0.9, 1.73], [1.4, 1.64], [1.6, 1.8], [1.8, 1.74], [1.9, 2.08], [1.9, 2.04]], "moved_with_spin": false, "rise_in_the_cell's_pressure_from_start_to_top_GPa": -0.76, "estimated_change_at_a_relaxed_volume_eV": {"barrier": 0.01}}, "notes_on_the_results": {"doubts": ["The end lies under 0.05 eV below the top, on the band or in the single points, so the guest may fall straight back."]}}, {"hop": 4, "cell": 3, "between_sites_of": "Nb", "doubts": ["Some of these results are doubtful; see the notes after them."], "barrier_eV": {"r²SCAN": 0.79, "PBEsol": 0.79, "RPBE": 0.7}, "end_over_start_eV": {"r²SCAN": -0.27, "PBEsol": -0.25, "RPBE": -0.29}, "substitution_energy_eV": {"r²SCAN": 1.84, "PBEsol": 2.25, "RPBE": 1.82}, "binding_to_the_vacancy_eV": {"r²SCAN": -0.26, "PBEsol": -0.1, "RPBE": -0.28}, "activation_over_the_host's_own_atom_eV": {"r²SCAN": 0.59, "PBEsol": 0.32, "RPBE": 0.46}, "barrier_of_the_host's_own_atom_eV": {"r²SCAN": 0.47, "PBEsol": 0.57, "RPBE": 0.51}, "vacancy's_formation_energy_with_no_guest_eV": {"r²SCAN": 1.53, "PBEsol": 1.88, "RPBE": 1.11}, "log10_of_the_hop's_rate_per_s": {"100 °C": {"r²SCAN": 2.2, "PBEsol": 2.2, "RPBE": 3.5, "spread": 1.3}, "400 °C": {"r²SCAN": 7.2, "PBEsol": 7.2, "RPBE": 7.9, "spread": 0.7}}, "in_r²SCAN": {"with_no_vacancy": {"distance_from_the_site_Å": 0.8, "neighbours": {"N": {"count": 3, "shortest_Å": 2.05, "mean_Å": 2.12}, "Nb": {"count": 7, "shortest_Å": 2.54, "mean_Å": 2.85}}, "charge_e": -0.24, "volume_Å³": 19.0, "moment_μB": 0.0}, "at_the_start": {"neighbours": {"N": {"count": 3, "shortest_Å": 2.07, "mean_Å": 2.09}, "Nb": {"count": 6, "shortest_Å": 2.6, "mean_Å": 2.79}}, "charge_e": -0.14, "volume_Å³": 19.0, "moment_μB": 0.0, "atoms_near": "N 1.07 0.69 -1.64; N -1.11 -0.83 1.56; N 1.59 -0.47 1.28; Nb 0.00 -0.87 -2.46; Nb -2.02 -1.75 -0.33; Nb -2.48 0.61 1.04; Nb -0.85 1.91 -1.89; Nb 0.53 -2.22 1.71; N -1.87 2.21 -0.16; Nb 1.15 0.94 2.60; N -0.28 2.31 2.01; N 1.29 -2.51 -2.00; N -0.97 -3.32 0.49"}, "at_the_top": {"neighbours": {"N": {"count": 2, "shortest_Å": 1.95, "mean_Å": 1.97}, "Nb": {"count": 7, "shortest_Å": 2.59, "mean_Å": 3.04}}, "charge_e": -0.15, "volume_Å³": 21.8, "moment_μB": 0.0, "atoms_near": "N 0.55 0.50 -1.81; N 0.99 -0.63 1.61; Nb -0.93 -1.05 -2.17; N -1.84 -1.13 1.84; Nb -1.38 1.83 -1.71; Nb 0.53 0.81 2.89; Nb -0.10 -2.33 1.97; Nb 2.15 -1.29 -1.75; N -0.87 2.12 2.20; N -2.49 1.98 0.06; N 0.61 -2.70 -1.73; Nb -3.01 0.44 1.29; Nb -2.73 -2.02 0.03; N 1.69 2.90 1.12"}, "moving_most_across_the_top": "the guest", "at_the_end": {"neighbours": {"N": {"count": 3, "shortest_Å": 2.02, "mean_Å": 2.19}, "Nb": {"count": 8, "shortest_Å": 2.68, "mean_Å": 3.11}}, "charge_e": -0.21, "volume_Å³": 20.1, "moment_μB": 0.0}, "jump_Å": 2.7, "neighbours_left_behind": 5, "other_atoms_that_moved_over_1_Å": [], "band": [[0.0, 0.0], [0.1, 0.04], [0.7, 0.84], [1.2, 0.67], [1.4, 0.32], [2.0, -0.34], [2.4, -0.55], [2.5, -0.57], [2.5, -0.37], [2.7, -0.17], [2.7, -0.23]], "band's_warnings": ["neb_end_point"], "other_bands'_tops_eV": ["0.95"], "moved_with_spin": false, "rise_in_the_cell's_pressure_from_start_to_top_GPa": 0.34, "estimated_change_at_a_relaxed_volume_eV": {"barrier": 0.0}}, "notes_on_the_results": {"doubts": ["Between its ends the band dips 0.3 eV below both, so the barrier isn't that of leaving the lowest state on the way."]}}], "run_times": ["r²SCAN relaxations and elastic bands in our DFT code, for a hop into a vacancy, 3 runs (111 atoms): 34 to 56 s each on one H200.", "searches for lower electronic states, and single points in r²SCAN, PBEsol and RPBE, in our DFT code, 11 runs (111 to 112 atoms): 786 to 3,132 s each on 16 vCPUs (AMD EPYC, Intel Xeon).", "a search for paths on the learned potential PET-MAD-S 1.6, 4 runs (111 atoms): 808 to 963 s each on 4 vCPUs (AMD EPYC).", "r²SCAN relaxations and elastic bands in our DFT code, for a hop into a vacancy, 4 runs (111 atoms): 546 to 4,744 s each on 16 vCPUs (AMD EPYC, Intel Xeon).", "searches for lower electronic states, and single points in r²SCAN, PBEsol and RPBE, in our DFT code, 4 runs (111 atoms): 84 to 86 s each on one H200.", "r²SCAN relaxations in our DFT code, of a guest on the host's site, 4 runs (112 atoms): 232 to 723 s each on 8 vCPUs (AMD EPYC, Intel Xeon).", "r²SCAN relaxations and elastic bands in our DFT code, for a hop into a vacancy (111 atoms): 35 s on one H100.", "r²SCAN relaxation of an element's crystal in our DFT code, 2 runs (1 atoms): 9 to 24 s each on 8 vCPUs (AMD EPYC).", "PBEsol relaxation of an element's crystal in our DFT code, 2 runs (1 atoms): 7 to 13 s each on 8 vCPUs (AMD EPYC).", "RPBE relaxation of an element's crystal in our DFT code, 2 runs (1 atoms): 7 to 14 s each on 8 vCPUs (AMD EPYC)."]}